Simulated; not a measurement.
{"formula": "Ni6Ga3Al", "space_group": "P2_1/m", "property": "orbital make-up of the electronic states", "method": {"name": "r²SCAN, with Löwdin's projections of the states", "program": "our DFT code", "known_error": "In our tests on 61 crystals, our DFT code and VASP agreed within 0.05 eV on a centre and 1 point on a share nine times in ten, but another choice of orbitals often changes a share by 10 to 60% of itself, and typically moves a centre by 0.1 eV, or by 0.3 for an early metal's d and 0.7 for a metal's p."}, "notes": ["Our DFT code projects the states on free atoms' orbitals, made orthogonal by Löwdin's method, and our own script averages over energy, so counts and shares are approximate.", "A shell's centre is the mean energy of the middle 80% of its filled states, over all its element's atoms, and its marks are the means around their 10% and 90% points. Its count includes its share of the bonds, so a formally empty shell has one too.", "Energies are from the Fermi level, and states are counted down to −12 eV, or −17 for Ga 4s, Ga 4p and Al 3p. A shell may have gaps between its marks, so its centre is a mean and needn't be a level. Weight in a distant band can pull a mark far out, and the centre too.", "Densities of states are of both spins, and are converged to about 5%, except beside narrow peaks and in dips. Those at the Fermi level are averaged over about 0.1 eV, so beside a steep edge they take in its tail.", "The rest of the states lies in shells that aren't named, such as most elements' outer s, or in no orbital, as between the atoms. Most metals' empty p shells aren't projected on, so their neighbours' counts and shares take in part of that weight."], "values": {"filled_shells": {"Ni 3d": {"electrons_per_atom": 8.9, "centre_eV": -2.09, "lower_mark_eV": -3.8, "upper_mark_eV": -0.7}, "Ga 4s": {"electrons_per_atom": 1.1, "centre_eV": -7.77, "lower_mark_eV": -10.8, "upper_mark_eV": -4.0}, "Ga 4p": {"electrons_per_atom": 2.5, "centre_eV": -4.59, "lower_mark_eV": -8.8, "upper_mark_eV": -1.5}, "Al 3p": {"electrons_per_atom": 2.4, "centre_eV": -4.54, "lower_mark_eV": -8.6, "upper_mark_eV": -1.4}}, "states_at_the_fermi_level_per_eV_per_atom": 0.58, "mean_states_per_eV_per_atom_in_ranges_from_the_fermi_level": {"−1.5 to 0 eV": 1.16, "−0.3 to 0 eV": 0.56, "0 to 0.3 eV": 0.52, "0 to 1.5 eV": 0.35}, "shares_at_the_fermi_level_percent": {"Ni 3d": 72, "Ga 4p": 14, "Al 3p": 5, "Ga 4s": 3, "the rest": 7}, "states_at_the_fermi_level_per_eV_per_atom_of_its_element": {"Ni 3d": 0.7, "Ga 4s": 0.049, "Ga 4p": 0.26, "Al 3p": 0.28}}, "structure": {"cell": {"a": 6.818, "b": 4.117, "c": 8.797, "beta": 110.53}, "sites": [["Ni", "2e", 0.0445, 0.25, 0.419], ["Ni", "2e", 0.2466, 0.25, 0.0068], ["Ni", "2e", 0.349, 0.25, 0.3122], ["Ni", "2e", 0.4337, 0.25, 0.619], ["Ni", "2e", 0.6491, 0.25, 0.2075], ["Ni", "2e", 0.8392, 0.25, 0.8159], ["Ga", "2e", 0.1381, 0.25, 0.7099], ["Ga", "2e", 0.722, 0.25, 0.5149], ["Ga", "2e", 0.9639, 0.25, 0.1191], ["Al", "2e", 0.5479, 0.25, 0.908]], "relaxed_in": "r²SCAN", "starting_structure": "a calculated one from the Alexandria database"}, "ground_state": {"method": "r²SCAN", "program": "our DFT code", "energy_above_hull_meV_per_atom": 49, "magnetic_order": "none"}, "notes_on_the_results": {"notes": ["Within 1.5 eV of the Fermi level the density of states, per eV and atom and averaged over about 0.1 eV, is highest (1.93) at the lower end of that range. Within 1.5 eV of the Fermi level it is lowest (0.24) at the upper end of that range."]}, "run_times": {"this_property": ["Our DFT code, r²SCAN single point with density of states (20 atoms, 270 k-points, 1,408-point k-mesh for the density of states): 3.6 min on 16 vCPUs (Intel Xeon)."]}}